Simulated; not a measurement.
{"material": "SnSe on MoSi₂N₄", "family": "stacked monolayers of unlike semiconductors", "design": {"first": "MoSi2N4", "second": "SnSe"}, "what": "The band offsets of one monolayer on another. The barrier for an electron is the second sheet's conduction edge less the first's, and for a hole the first's valence edge less the second's. Where a sheet's two faces are of different elements, the one named last faces the other sheet. A polar sheet's free structure may be given either way up. No sheet's stability was tested. Structures are Cartesian, in Å.", "method": "Each free sheet is relaxed in r²SCAN+rVV10 within its structure type, after a rough relaxation in PBEsol. Its band edges against the vacuum are HSE06's, with r²SCAN's shift by spin–orbit coupling. A slightly strained common cell, relaxed in r²SCAN+rVV10, adds the dipole that joining makes. It stands for a twisted or incommensurate stack, on which the spacing and binding depend. The sheets' mixing of states and screening of each other are left out, as are excitons, and an alloy is one ordered cell. All is in VASP, without spin polarisation.", "check_against_measurements": {"summary": "No barrier for electrons was scored against a measurement in this family. Five between dichalcogenides of Mo, W or Pt were missed by 0.07 eV on average (Baranowski 2017, Li 2021, Catanzaro 2023, Zhao 2024, Zhang 2025). The one that was found for another sheet, from MoS₂ into BN, is converted from two measurements for holes that disagree (Xing 2020, Huberich 2026), and the calculation is 1.3 eV under their mean. The barrier for holes failed its check, mostly through doubtful measurements that it missed by up to 2.8 eV, as from WSe₂ into SnS₂ (Zribi 2019). It was 0.4 to 0.5 eV too small into BN from three dichalcogenides (Ulstrup 2019, Sushko 2020, Magorrian 2022), and 0.4 too large from MoSe₂ into PbI₂ (Xiao 2020). From WS₂ into GaS it is 0.97 eV, against 0.58 for stoichiometric GaS and 0.92 for a sulphur-poor film (Lu 2021). The least change below is a guess from those misses. No binding energy was checked.", "properties": {"barrier for electrons": {"bar": "unchecked", "least_change_taken_as_resolved": "0.6 eV"}}, "failed": {"barrier for holes": "an error in a change of 1.12 eV, against a bar of 0.35 and 1.07 for predicting no change, mostly through three doubtful measurements among nine"}}, "caution": "Some of these results are doubtful; see the notes after them.", "first": {"name": "MoSi2N4", "formula": "MoSi2N4", "structure_type": "seven planes, like MoSi₂N₄", "edges_against_the_facing_vacuum_eV": {"r2SCAN": {"valence": -5.444, "conduction": -3.516}, "HSE06": {"valence": -5.892, "conduction": -3.493}, "HSE06_with_spin_orbit_shift": {"valence": -5.893, "conduction": -3.497}}, "edges_in_this_cell's_zone": ["Γ", "K"], "gap_eV": 2.396, "least_direct_gap_eV": 2.538, "vacuum_rise_from_far_to_facing_side_eV": -0.0, "before_relaxing": {"symbols": ["N", "Si", "N", "Mo", "N", "Si", "N"], "cell": [[2.9484, 0.0, 0.0], [-1.4742, 2.553389, 0.0], [0.0, 0.0, 21.283563]], "positions": [[1.4742, 0.85113, 7.0], [0.0, 1.70226, 7.643982], [0.0, 1.70226, 9.463982], [0.0, 0.0, 10.641782], [0.0, 1.70226, 11.819581], [0.0, 1.70226, 13.639581], [1.4742, 0.85113, 14.283563]]}, "relaxed": {"symbols": ["N", "Si", "N", "Mo", "N", "Si", "N"], "cell": [[2.891217, 0.0, 0.0], [-1.445609, 2.503867, 0.0], [0.0, 0.0, 20.957404]], "positions": [[1.445609, 0.834622, 7.0], [0.0, 1.669245, 7.495911], [0.0, 1.669245, 9.231317], [0.0, -0.0, 10.478702], [0.0, 1.669245, 11.726088], [0.0, 1.669245, 13.461494], [1.445609, 0.834622, 13.957404]]}}, "second": {"name": "SnSe", "formula": "SnSe", "structure_type": "puckered, like black phosphorus", "edges_against_the_facing_vacuum_eV": {"r2SCAN": {"valence": -4.606, "conduction": -3.235}, "HSE06": {"valence": -4.74, "conduction": -3.15}, "HSE06_with_spin_orbit_shift": {"valence": -4.735, "conduction": -3.224}}, "edges_in_this_cell's_zone": ["0.56 Å⁻¹ from Γ", "0.63 Å⁻¹ from Γ"], "gap_eV": 1.51, "least_direct_gap_eV": 1.711, "vacuum_rise_from_far_to_facing_side_eV": -0.0, "before_relaxing": {"symbols": ["Sn", "Se", "Sn", "Se"], "cell": [[4.2735, 0.0, 0.0], [0.0, 4.7138, 0.0], [0.0, 0.0, 16.7454]], "positions": [[0.0, 0.188552, 9.7454], [2.13675, 2.168348, 9.7454], [2.13675, 2.545452, 7.0], [0.0, -0.188552, 7.0]]}, "relaxed": {"symbols": ["Sn", "Se", "Sn", "Se"], "cell": [[4.174051, 0.0, 0.0], [0.0, 4.486078, 0.0], [0.0, 0.0, 16.911539]], "positions": [[0.0, 0.180593, 9.911539], [2.087026, 2.062446, 9.670984], [2.087026, 2.423632, 7.0], [0.0, 4.305485, 7.240555]]}}, "alignment": "type II, with electrons in MoSi₂N₄ and holes in SnSe, 1.03 eV apart", "barriers_from_first_into_second_eV": {"electron": 0.484, "hole": -1.37}, "stack": {"principal_strains": [[0.0174, 0.0001], [-0.0001, -0.0165]], "spacing_A": 3.397, "rigid_binding_meV_per_A2": 19.0, "rise_of_second_sheet_by_the_dipole_eV": 0.211, "before_relaxing": {"symbols": ["N", "Si", "N", "Mo", "N", "Si", "N", "N", "Si", "N", "Mo", "N", "Si", "N", "N", "Si", "N", "Mo", "N", "Si", "N", "N", "Si", "N", "Mo", "N", "Si", "N", "N", "Si", "N", "Mo", "N", "Si", "N", "N", "Si", "N", "Mo", "N", "Si", "N", "N", "Si", "N", "Mo", "N", "Si", "N", "N", "Si", "N", "Mo", "N", "Si", "N", "N", "Si", "N", "Mo", "N", "Si", "N", "N", "Si", "N", "Mo", "N", "Si", "N", "N", "Si", "N", "Mo", "N", "Si", "N", "N", "Si", "N", "Mo", "N", "Si", "N", "N", "Si", "N", "Mo", "N", "Si", "N", "N", "Si", "N", "Mo", "N", "Si", "N", "N", "Si", "N", "Mo", "N", "Si", "N", "Sn", "Se", "Sn", "Se", "Sn", "Se", "Sn", "Se", "Sn", "Se", "Sn", "Se", "Sn", "Se", "Sn", "Se", "Sn", "Se", "Sn", "Se", "Sn", "Se", "Sn", "Se"], "cell": [[8.824166, 0.0, 0.0], [-4.412084, 12.520744, 0.0], [0.0, 0.0, 27.540943]], "positions": [[1.470693, 9.181879, 7.0], [2.941387, 8.347162, 7.495911], [2.941387, 8.347162, 9.231317], [2.941388, 10.016595, 10.478702], [2.941387, 8.347162, 11.726088], [2.941387, 8.347162, 13.461494], [1.470693, 9.181879, 13.957404], [2.941387, 6.677731, 7.0], [4.412082, 5.843014, 7.495911], [4.412082, 5.843014, 9.231317], [4.412082, 7.512446, 10.478702], [4.412082, 5.843014, 11.726088], [4.412082, 5.843014, 13.461494], [2.941387, 6.677731, 13.957404], [4.412082, 4.173582, 7.0], [5.882777, 3.338865, 7.495911], [5.882777, 3.338865, 9.231317], [5.882777, 5.008298, 10.478702], [5.882777, 3.338865, 11.726088], [5.882777, 3.338865, 13.461494], [4.412082, 4.173582, 13.957404], [5.882776, 1.669433, 7.0], [7.353471, 0.834716, 7.495911], [7.353471, 0.834716, 9.231317], [7.353471, 2.504149, 10.478702], [7.353471, 0.834716, 11.726088], [7.353471, 0.834716, 13.461494], [5.882776, 1.669433, 13.957404], [-1.470696, 9.181879, 7.0], [-1e-06, 8.347162, 7.495911], [-1e-06, 8.347162, 9.231317], [-1e-06, 10.016595, 10.478702], [-1e-06, 8.347162, 11.726088], [-1e-06, 8.347162, 13.461494], [-1.470696, 9.181879, 13.957404], [-1e-06, 6.677731, 7.0], [1.470693, 5.843014, 7.495911], [1.470693, 5.843014, 9.231317], [1.470694, 7.512446, 10.478702], [1.470693, 5.843014, 11.726088], [1.470693, 5.843014, 13.461494], [-1e-06, 6.677731, 13.957404], [1.470693, 4.173582, 7.0], [2.941388, 3.338865, 7.495911], [2.941388, 3.338865, 9.231317], [2.941388, 5.008298, 10.478702], [2.941388, 3.338865, 11.726088], [2.941388, 3.338865, 13.461494], [1.470693, 4.173582, 13.957404], [2.941388, 1.669433, 7.0], [4.412082, 0.834716, 7.495911], [4.412082, 0.834716, 9.231317], [4.412083, 2.504149, 10.478702], [4.412082, 0.834716, 11.726088], [4.412082, 0.834716, 13.461494], [2.941388, 1.669433, 13.957404], [-2e-06, 11.686028, 7.0], [1.470693, 10.851311, 7.495911], [1.470693, 10.851311, 9.231317], [5.882777, 0.0, 10.478702], [1.470693, 10.851311, 11.726088], [1.470693, 10.851311, 13.461494], [-2e-06, 11.686028, 13.957404], [4.412081, 9.181879, 7.0], [-2.94139, 8.347162, 7.495911], [-2.94139, 8.347162, 9.231317], [-2.94139, 10.016595, 10.478702], [-2.94139, 8.347162, 11.726088], [-2.94139, 8.347162, 13.461494], [4.412081, 9.181879, 13.957404], [5.882776, 6.677731, 7.0], [-1.470695, 5.843014, 7.495911], [-1.470695, 5.843014, 9.231317], [-1.470695, 7.512446, 10.478702], [-1.470695, 5.843014, 11.726088], [-1.470695, 5.843014, 13.461494], [5.882776, 6.677731, 13.957404], [-1.470695, 4.173582, 7.0], [-1e-06, 3.338865, 7.495911], [-1e-06, 3.338865, 9.231317], [-0.0, 5.008298, 10.478702], [-1e-06, 3.338865, 11.726088], [-1e-06, 3.338865, 13.461494], [-1.470695, 4.173582, 13.957404], [-1e-06, 1.669433, 7.0], [1.470694, 0.834716, 7.495911], [1.470694, 0.834716, 9.231317], [1.470694, 2.504149, 10.478702], [1.470694, 0.834716, 11.726088], [1.470694, 0.834716, 13.461494], [-1e-06, 1.669433, 13.957404], [-2.94139, 11.686028, 7.0], [-1.470696, 10.851311, 7.495911], [-1.470696, 10.851311, 9.231317], [2.941389, 0.0, 10.478702], [-1.470696, 10.851311, 11.726088], [-1.470696, 10.851311, 13.461494], [-2.94139, 11.686028, 13.957404], [2.941387, 11.686028, 7.0], [4.412082, 10.851311, 7.495911], [4.412082, 10.851311, 9.231317], [0.0, 0.0, 10.478702], [4.412082, 10.851311, 11.726088], [4.412082, 10.851311, 13.461494], [2.941387, 11.686028, 13.957404], [0.487613, 8.517163, 17.629404], [2.338427, 6.430372, 17.869959], [2.693655, 6.430372, 20.540943], [4.544468, 8.517163, 20.300388], [4.899696, 8.517163, 17.629404], [6.75051, 6.430372, 17.869959], [-1.718428, 6.430372, 20.540943], [0.132385, 8.517163, 20.300388], [0.487614, 4.343581, 17.629404], [2.338427, 2.25679, 17.869959], [2.693655, 2.25679, 20.540943], [4.544468, 4.343581, 20.300388], [4.899697, 4.343581, 17.629404], [6.75051, 2.25679, 17.869959], [7.105738, 2.25679, 20.540943], [0.132385, 4.343581, 20.300388], [0.487614, 0.17, 17.629404], [-2.073657, 10.603953, 17.869959], [-1.718428, 10.603953, 20.540943], [4.544469, 0.17, 20.300388], [4.899697, 0.17, 17.629404], [2.338426, 10.603953, 17.869959], [2.693655, 10.603953, 20.540943], [8.956552, 0.17, 20.300388]]}, "relaxed": {"symbols": ["N", "Si", "N", "Mo", "N", "Si", "N", "N", "Si", "N", "Mo", "N", "Si", "N", "N", "Si", "N", "Mo", "N", "Si", "N", "N", "Si", "N", "Mo", "N", "Si", "N", "N", "Si", "N", "Mo", "N", "Si", "N", "N", "Si", "N", "Mo", "N", "Si", "N", "N", "Si", "N", "Mo", "N", "Si", "N", "N", "Si", "N", "Mo", "N", "Si", "N", "N", "Si", "N", "Mo", "N", "Si", "N", "N", "Si", "N", "Mo", "N", "Si", "N", "N", "Si", "N", "Mo", "N", "Si", "N", "N", "Si", "N", "Mo", "N", "Si", "N", "N", "Si", "N", "Mo", "N", "Si", "N", "N", "Si", "N", "Mo", "N", "Si", "N", "N", "Si", "N", "Mo", "N", "Si", "N", "Sn", "Se", "Sn", "Se", "Sn", "Se", "Sn", "Se", "Sn", "Se", "Sn", "Se", "Sn", "Se", "Sn", "Se", "Sn", "Se", "Sn", "Se", "Sn", "Se", "Sn", "Se"], "cell": [[8.824166, 0.0, 0.0], [-4.412084, 12.520744, 0.0], [0.0, 0.0, 27.224608]], "positions": [[1.469912, 9.171314, 7.00263], [2.940608, 8.344936, 7.486632], [2.940599, 8.355363, 9.222745], [2.941361, 10.028506, 10.462413], [2.941265, 8.356146, 11.702324], [2.941764, 8.34464, 13.43803], [1.472347, 9.169619, 13.92609], [2.940772, 6.666807, 7.001229], [4.41175, 5.840232, 7.485492], [4.4119, 5.850713, 9.221853], [4.411797, 7.524043, 10.461709], [4.412094, 5.851126, 11.700294], [4.410809, 5.841196, 13.43512], [2.94361, 6.667753, 13.918921], [4.411818, 4.16234, 7.000785], [5.882414, 3.336379, 7.485978], [5.882865, 3.347121, 9.22208], [5.883066, 5.019858, 10.462941], [5.883651, 3.345719, 11.701042], [5.884695, 3.333585, 13.435828], [4.4131, 4.160873, 13.913097], [5.882949, 1.658608, 7.000148], [7.354019, 0.832663, 7.485175], [7.353143, 0.843268, 9.22158], [7.353791, 2.515845, 10.462535], [7.354075, 0.844349, 11.703656], [7.354311, 0.833254, 13.440997], [5.881377, 1.656572, 13.921879], [-1.470873, 9.171301, 7.00271], [-0.000612, 8.34499, 7.488363], [2.5e-05, 8.355152, 9.224934], [-0.000331, 10.02765, 10.46567], [0.000148, 8.354389, 11.708104], [-0.001348, 8.342812, 13.446633], [-1.473818, 9.167557, 13.927128], [-0.000501, 6.667212, 7.002135], [1.470142, 5.840371, 7.486755], [1.469514, 5.851058, 9.223537], [1.470265, 7.523733, 10.464569], [1.470537, 5.850437, 11.705028], [1.472573, 5.841237, 13.44209], [0.001555, 6.663912, 13.931439], [1.470324, 4.162601, 7.001288], [2.940978, 3.336318, 7.48576], [2.94077, 3.346837, 9.221862], [2.94083, 5.019574, 10.462277], [2.940362, 3.345923, 11.701344], [2.94248, 3.332415, 13.437334], [1.474445, 4.16216, 13.925748], [2.941694, 1.658571, 7.0], [4.412675, 0.832491, 7.485165], [4.411902, 0.842001, 9.221589], [4.411882, 2.51489, 10.461853], [4.412393, 0.841625, 11.701972], [4.411938, 0.829136, 13.438134], [2.942782, 1.655077, 13.918455], [0.000473, 11.675158, 7.001048], [1.47108, 10.849326, 7.486944], [1.470098, 10.859438, 9.223421], [5.883028, 0.011362, 10.462975], [1.471774, 10.858799, 11.70407], [1.472833, 10.84779, 13.440494], [0.000708, 11.670308, 13.922041], [4.411693, 9.171138, 7.002216], [-2.941708, 8.344899, 7.487145], [-2.940436, 8.355322, 9.223245], [-2.941437, 10.028442, 10.463231], [-2.942329, 8.355019, 11.702439], [5.881804, 8.344194, 13.437431], [4.41154, 9.17421, 13.917461], [5.882635, 6.666874, 7.001438], [-1.471042, 5.840416, 7.486974], [-1.470579, 5.851169, 9.223946], [-1.470506, 7.523512, 10.465329], [-1.471176, 5.851121, 11.708144], [-1.47229, 5.840457, 13.447488], [5.878445, 6.666961, 13.924162], [7.353275, 4.162676, 7.001403], [-0.0004, 3.336571, 7.48663], [-0.000355, 3.348, 9.222892], [-0.000623, 5.020178, 10.464978], [-0.000131, 3.347683, 11.705536], [-0.000208, 3.33744, 13.442306], [7.351185, 4.161702, 13.927812], [0.00024, 1.658825, 7.000528], [1.471395, 0.832615, 7.485149], [1.470682, 0.842948, 9.221494], [1.470031, 2.515823, 10.462363], [1.46927, 0.843306, 11.701953], [1.471621, 0.832772, 13.437526], [0.001781, 1.660169, 13.925634], [-2.940585, 11.675231, 7.000955], [-1.470002, 10.849284, 7.486985], [-1.470152, 10.859221, 9.223644], [2.941091, 0.010936, 10.463224], [-1.471948, 10.858846, 11.706232], [-1.472211, 10.845906, 13.444729], [-2.942835, 11.676208, 13.923979], [2.94169, 11.675231, 7.001065], [4.412723, 10.849354, 7.485943], [4.412335, 10.860166, 9.222076], [-0.000401, 0.012293, 10.461637], [4.411779, 10.861426, 11.701646], [4.410479, 10.851969, 13.437242], [2.941169, 11.677407, 13.923056], [0.457, 8.516397, 17.310263], [2.359353, 6.427642, 17.536339], [2.669514, 6.428083, 20.224135], [4.566988, 8.517615, 20.002838], [4.877718, 8.508279, 17.324818], [-2.036061, 6.428888, 17.540169], [-1.736083, 6.428644, 20.224608], [0.155562, 8.519317, 19.992382], [0.452463, 4.342569, 17.315219], [2.361868, 2.263229, 17.532691], [2.669394, 2.261215, 20.221998], [4.567158, 4.345148, 20.014938], [4.874608, 4.345603, 17.334741], [6.784529, 2.257727, 17.536474], [7.086724, 2.260294, 20.221948], [0.156662, 4.344005, 20.001924], [0.458407, 0.165609, 17.315028], [-2.044708, 10.60633, 17.531225], [-1.737646, 10.603143, 20.219911], [4.565883, 0.171422, 19.999291], [4.872698, 0.177729, 17.320125], [2.360914, 10.600767, 17.529648], [2.67205, 10.601909, 20.219773], [0.1541, 0.168712, 19.997059]]}}, "notes_on_the_results": {"warnings": ["One barrier is too near zero for this method to settle the type of alignment."]}, "run_times": ["r²SCAN+rVV10 relaxation of a free sheet in VASP, on 11×11 k-points (7 atoms): 274 s on 16 vCPUs (AMD EPYC).", "r²SCAN and HSE06 bands of a free sheet in VASP, on 18×18 k-points (7 atoms): 652 s on 16 vCPUs (AMD EPYC).", "r²SCAN bands of a free sheet with spin–orbit coupling in VASP, on 36×36 k-points (7 atoms): 865 s on 16 vCPUs (AMD EPYC).", "r²SCAN+rVV10 relaxation of a free sheet in VASP, on 8×8 k-points (4 atoms): 1,652 s on 16 vCPUs (AMD EPYC).", "r²SCAN and HSE06 bands of a free sheet in VASP, on 12×10 k-points (4 atoms): 305 s on 16 vCPUs (AMD EPYC).", "r²SCAN bands of a free sheet with spin–orbit coupling in VASP, on 36×30 k-points (4 atoms): 1,364 s on 16 vCPUs (AMD EPYC).", "r²SCAN+rVV10 search for the stack's spacing in VASP, on 3×2 k-points (129 atoms): 2,722 s on 60 vCPUs (AMD EPYC).", "r²SCAN+rVV10 relaxation of the stack in VASP, on 3×2 k-points, 2 runs (129 atoms): 1,609 to 2,137 s each on 60 vCPUs (AMD EPYC).", "r²SCAN+rVV10 energy and dipole of the stack in VASP, on 3×2 k-points (129 atoms): 1,303 s on 60 vCPUs (AMD EPYC).", "r²SCAN+rVV10 energy and dipole of the stack's lower sheet in VASP, on 3×2 k-points (105 atoms): 752 s on 60 vCPUs (AMD EPYC).", "r²SCAN+rVV10 energy and dipole of the stack's upper sheet in VASP, on 3×2 k-points (24 atoms): 491 s on 60 vCPUs (AMD EPYC)."]}